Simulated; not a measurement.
{"formula": "CuFe2O4", "space_group": "Imma", "property": "relaxed structure and ground state", "method": {"name": "r²SCAN+D4", "program": "dft", "in_general": "The crystal is relaxed with density functional theory in a plane-wave PAW code, using r²SCAN+D4, with spin. That is r²SCAN, a meta-GGA functional, with the D4 correction for dispersion forces. DFT starts from a learned potential's guess (PET-MAD or PET-OMat) where that lies near the starting structure, and from the starting structure too where the guess goes far. A few collinear magnetic orders are tried wherever a moment survives, and the relaxation keeps the starting symmetry unless such an order lowers it. All this is at 0 K, for perfectly ordered crystals, without zero-point energy, spin–orbit coupling or a Hubbard U. D4 adds an attraction between pairs of atoms, whose strength goes by their elements, their numbers of neighbours and their estimated charges, and a term for triples. For many elements the pairs' strength can change abruptly with the number of neighbours, which put steps of up to 40 meV per atom in the energies of their measured crystals as we scaled the cells. Such steps turned up with Be, Na, Mg, K, Ca, Cr, Mn, Fe, Co, Ni, Rb, Sr, Tc, Ru, Pd, In, Sn, Cs, Ba, Eu, Re, Os, Tl and Pb, though seldom with some of them. Smaller ones, of up to about 7 meV per atom, also turned up with some of the other elements, most often Mo and W.", "caveats": ["r²SCAN binds monovalent Cu in oxides too weakly against divalent Cu and the metal, by about 0.1 eV for each Cu atom in our test against measurement. So it makes Cu₂O unstable against CuO and Cu, though the real one is stable.", "CuFe₂O₄ is a mostly inverse spinel, cubic when quenched and tetragonal when cooled slowly, with Cu and Fe mixed on the octahedral sites. This is an ordered model of the wholly inverse one, in Imma."]}, "notes": ["r²SCAN binds monovalent Cu in oxides too weakly against divalent Cu and the metal, by about 0.1 eV for each Cu atom in our test against measurement. So it makes Cu₂O unstable against CuO and Cu, though the real one is stable.", "The dispersion term of r²SCAN+D4 can change abruptly with an atom's number of neighbours. As we scaled measured crystals' cells, this put steps of up to 39 meV per atom in the energies of some with Fe. We didn't check this crystal or its elements' references for such a step. One could make its cell and energy wrong."], "values": {"volume_Å3_per_atom": 10.5, "density_g_per_cm3": 5.41, "formation_energy_eV_per_atom": -1.442, "band_gap_eV": 0.59, "least_direct_gap_eV": 0.64, "magnetic_order": "ferrimagnetic", "net_spin_moment_μB_per_formula_unit": 1.0, "largest_atomic_spin_moment_μB": 3.8}, "structure": {"cell": {"a": 5.796, "b": 5.725, "c": 8.859}, "sites": [["Cu", "4a", 0, 0, 0], ["Fe", "4c", 0.25, 0.25, 0.25], ["Fe", "4e", 0, 0.25, 0.6105], ["O", "8h", 0, 0.0133, 0.267], ["O", "8i", 0.2318, 0.25, 0.0127]], "relaxed_in": "r²SCAN+D4", "starting_structure": "a guess, made by putting its elements into the structure of NiFe2O4 from the Materials Project", "before_relaxation": {"space_group": "Imma", "cell": {"a": 5.936, "b": 5.939, "c": 8.341}, "sites": [["Cu", "4a", 0, 0, 0], ["Fe", "4c", 0.25, 0.25, 0.25], ["Fe", "4e", 0, 0.25, 0.6225], ["O", "8h", 0, 0.0135, 0.2477], ["O", "8i", 0.2404, 0.25, 0.0084]]}}, "notes_on_the_results": {"notes": ["Relaxed CuFe₂O₄: space group Imma, 14 atoms in the primitive cell, 10.50 Å³ per atom, 5.41 g/cm³", "Neighbours: Cu has 6 O (4 at 1.97 and 2 at 2.37 Å) [CuO₆ octahedron, uneven bonds, angles 85 to 95°]. Fe1 has 6 O (4 at 1.99 and 2 at 2.10 Å) [FeO₆ octahedron, angles 86 to 94°]. Fe2 has 4 O (2 at 1.86 and 2 at 1.90 Å) [FeO₄ tetrahedron]. O1 has 3 Fe (1 at 1.86 and 2 at 1.99 Å) and 1 Cu at 2.37 Å. O2 has 2 Fe at 1.90 and 2.10 Å and 2 Cu at 1.97 Å. The shortest Cu–Cu distance is 2.86 Å, Fe–Fe 2.90 Å and Cu–Fe 3.01 Å.", "Formation energy: −1.442 eV per atom, from fcc Cu (space group Fm-3m), ferromagnetic bcc Fe (space group Im-3m) and O₂ molecules.", "Magnetism: ferrimagnetic, with a net moment of 1.00 μB per formula unit (μ₀M = 0.159 T). Spins are parallel out to 3.01 Å, and opposed in all of the Cu–Fe2 pairs at 3.38 Å and in all of the Fe1–Fe2 pairs at 3.44 Å. The moments within atomic spheres, whose radii are about 0.4 of each atom's shortest bond and so grow with it, are Cu 0.61, Fe1 3.80, Fe2 −3.52, O1 0.06, O2 0.09 μB.", "This is the lowest state found from 28 collinear starts. On the structure relaxed from parallel spins, rougher runs with fewer k-points give the states these energies in meV per Cu or Fe atom, by the share of pairs that are opposed: this order (none of Fe1–Fe1 at 2.92 Å, none of Fe2–Fe2 at 3.44 Å, all of Fe1–Fe2 at 3.46 Å and none of Fe2–Fe2 at 3.86 Å), −201; none of Fe1–Fe1 at 2.92 Å, all of Fe2–Fe2 at 3.44 Å, 2/3 of Fe1–Fe2 at 3.46 Å and none of Fe2–Fe2 at 3.86 Å, −137; none of Fe1–Fe1 at 2.92 Å, half of Fe2–Fe2 at 3.44 Å, 2/3 of Fe1–Fe2 at 3.46 Å and all of Fe2–Fe2 at 3.86 Å, −127; all of Fe1–Fe1 at 2.92 Å, none of Fe2–Fe2 at 3.44 Å, half of Fe1–Fe2 at 3.46 Å and all of Fe2–Fe2 at 3.86 Å, −121; parallel on Fe1 and Fe2 with Cu opposed, 0. With each relaxed and with the full k-points, this state lies 214 meV per Cu or Fe atom below the state whose large Fe spins are parallel. The list leaves out further states, from −174 up.", "Band gap (r²SCAN+D4): 0.59 eV, indirect, from a point near k = (0.39, 0, 0) to Γ. Both edges belong to the minority spin. The least direct gap within one spin is 0.64 eV, at Γ. Here k is in the reciprocal axes of the conventional cell."]}, "run_times": {"this_calculation": ["The learned potential PET-OMat, first guess at the structure, which DFT may not use (14 atoms): 7 s on 4 vCPUs (AMD EPYC).", "r²SCAN+D4 single point, 22 runs: from 4 s (14 atoms, 72 k-points, light settings) to 54 s (14 atoms, 245 k-points, spin-polarised) on 4 vCPUs, summing to 6.2 min.", "r²SCAN+D4 single point, 11 runs (spin-polarised): from 7 s (14 atoms, 384 k-points) to 30 s (28 atoms, 64 k-points, light settings) on 16 vCPUs, summing to 3.1 min.", "r²SCAN+D4 relaxation (14 atoms, 5×5×5 k-mesh, spin-polarised, 7 steps): 51 s on 16 vCPUs (Intel Xeon).", "r²SCAN+D4 single point (14 atoms, 72 k-points, spin-polarised, light settings): 12 s on 4 vCPUs (AMD EPYC).", "r²SCAN+D4 relaxation (14 atoms, 5×5×5 k-mesh, spin-polarised, 8 steps): 8 s on 16 vCPUs (AMD EPYC).", "r²SCAN+D4 single point with band energies, 2 runs (14 atoms, 245 k-points, spin-polarised): 6 s (bands at 19 k-points) and 19 s (bands at 143 k-points) on 16 vCPUs.", "Together these used 98 vCPU-minutes."]}}